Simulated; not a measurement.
{"formula": "MoO3", "space_group": "P2_1/m", "property": "core-level shift in X-ray photoemission", "of": {"line": "Mo 3d", "reference": "molybdenum, in space group 229"}, "method": {"name": "r²SCAN without spin–orbit coupling, with a core electron taken out of one atom in a supercell of 64 atoms, and the valence electrons relaxed (ΔSCF). Our own script subtracts the reference crystal's result", "program": "VASP 6.6.1, with our DFT code and pydefect 0.10.1 for a charged supercell's images", "known_error": "In our tests on 16 lines of oxides with a gap, 11 shifts were 0.4 to 1.5 eV above the measured ones, by 1.1 on average, and the others, which were Ti's and those of the narrow-gap Bi₂O₂Se, were up to 0.8 below them."}, "notes": ["The hole leaves the supercell charged. The screening part includes a correction of +0.45 eV for its periodic images, with the electrons' permittivity of 4.1 to 5.8 that our DFT code gives in r²SCAN.", "Counted from the valence band's top, as the known error's measurements of such crystals are too, a shift tells as much of that top as of the atom's charge. Counted from the Fermi level, as most spectra are, the line would lie higher by up to that top's real distance from the conduction band. The top is r²SCAN's, whose error differs between kinds of state, so a small shift between two crystals with unlike tops may be the functional's.", "A positive shift is a higher binding energy than the reference's. The initial-state part is from the level's depth in the ground state, and the screening part is positive where the hole is screened less well than in the reference. Satellites, vibrations and surfaces are left out.", "The level's depth is from the crystal's own cell, and the screening part from two runs of the supercell with the same settings, with the hole and without. There the hole's atom is a species of its own, and the others may have softer PAW files.", "The reference was calculated at its measured structure.", "The remaining notes are on the crystal's structure and ground state.", "The gap in r²SCAN+rVV10 is typically 20 to 30% too narrow, by our tests."], "caution": "The crystal's structure or ground state is in some doubt; see the notes after the results.", "structure": {"cell": {"a": 3.906, "b": 3.677, "c": 7.076, "beta": 103.56}, "sites": [["Mo", "2e", 0.1672, 0.25, 0.2102], ["O", "2e", 0.2275, 0.25, 0.4517], ["O", "2e", 0.5961, 0.25, 0.1778], ["O", "2e", 0.9438, 0.25, 0.8674]], "relaxed_in": "r²SCAN+rVV10", "starting_structure": "a calculated one from the Materials Project"}, "values": {"binding_energy_from_the_valence_band_top_eV": 230.09, "binding_energy_shift_eV": 2.19, "initial_state_part_eV": 0.5, "screening_part_eV": 1.69, "counted_from": "the valence band's top", "reference_counted_from": "the Fermi level"}, "ground_state": {"method": "r²SCAN+rVV10", "program": "our DFT code", "energy_above_hull_meV_per_atom": 24, "magnetic_order": "none"}, "notes_on_the_results": {"notes": ["The remaining notes are on the crystal's structure and ground state.", "The crystal lies 24 meV per atom above another structure of this formula, in space group P2_1/c."]}, "run_times": {"this_property": ["Our DFT code, r²SCAN DFPT permittivity and Born charges with their ground state (8 atoms, 196 k-points, further k-points of its own for the field's response): 6 s on 16 vCPUs (AMD EPYC).", "pydefect, image-charge correction: 2 s on 4 vCPUs (AMD EPYC).", "Its runs, timed or not, include those on its reference."]}}